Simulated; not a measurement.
{"formula": "SrCa3Te4", "space_group": "Cmmm", "property": "point defect", "of": {"defect": "Li on Ca's site", "site": ["Ca", "4f", 0.25, 0.25, 0.5]}, "method": {"name": "r²SCAN+rVV10 supercell at one k-point, searched from several starting structures in PBEsol, corrected for its size, and set against HSE06's band edges", "program": "VASP 6.6.1, with our DFT code for the band edges and the permittivity, and pydefect 0.10.1 for the correction", "known_error": "Twenty-four acceptors' levels were 0.26 eV from measured ones on average, and mostly too deep, and localised holes were up to 0.8 eV too deep; formation energies were 0.5 eV off for Schottky and Frenkel pairs, nearly all in halides, and a like calculation of neutral oxygen vacancies was 0.8 eV off."}, "notes": ["Only the nearest neighbours are listed, so longer bonds may be left out.", "The remaining notes are on the crystal's structure and ground state.", "The gap in r²SCAN+rVV10 is typically 20 to 30% too narrow, by our tests.", "With spin–orbit coupling a gap in r²SCAN+rVV10 is usually too narrow, so it needn't be nearer the real one than the gap without."], "caution": "Some of these results are doubtful; see the notes after them.", "values": {"host_band_gap_eV": 2.31, "stable_charges": [0, -1], "further_charges_may_be_stable": true, "transition_levels": [{"charges": "0/-1", "above_valence_band_eV": 0.07, "below_conduction_band_eV": 2.24}], "formation_energy_with_fermi_level_at_valence_band_top_eV": {"+1": 1.58, "0": 1.14, "-1": 1.21}, "formation_energy_with_fermi_level_in_mid_gap_eV": 0.05, "growth_for_these_energies": {"favours_the_defect": "most", "chemical_potentials_from_elements_at_0_K_eV": {"Li": -1.77, "Ca": -3.85}, "in_equilibrium_with": ["the phases into which the crystal would decompose, in its place", "elemental Te", "solid CaTe from the Materials Project", "solid Li₂Te from the Materials Project"]}, "unpaired_electrons": {"0": 1, "-1": 0}}, "structure": {"cell": {"a": 9.095, "b": 12.858, "c": 4.545}, "sites": [["Sr", "2a", 0, 0, 0], ["Ca", "2b", 0.5, 0, 0], ["Ca", "4f", 0.25, 0.25, 0.5], ["Te", "4h", 0.2586, 0, 0.5], ["Te", "4i", 0, 0.2543, 0]], "relaxed_in": "r²SCAN+rVV10", "starting_structure": "a calculated one from the Alexandria database"}, "ground_state": {"method": "r²SCAN+rVV10", "program": "our DFT code", "energy_above_hull_meV_per_atom": 9, "magnetic_order": "none"}, "notes_on_the_results": {"notes": ["Charges from +1 to −1 were calculated, in a supercell of 48 atoms whose images lie 12.0 Å apart. There, at one mean-value k-point, away from Γ, VASP relaxed ten defect structures with PBEsol, and then, with r²SCAN+rVV10, the best at each charge that the defect held. A relaxation stops, often at its first step in the second functional, once it is predicted to gain under 4 meV more in the first or 8 meV in the second, and that gain is counted. One that runs out of steps may have up to 50 meV left. The size correction (after Kumagai and Oba) uses a static permittivity of 11.2. Of two sites it is on the one that is lowest at a charge of −1, by 0.04 eV in PBEsol. Its other charges were started only there, and on another site its levels may differ.", "Aligned by the mean electrostatic potential, HSE06's valence-band top lies 0.24 eV below r²SCAN+rVV10's, and its conduction-band bottom 0.16 eV above r²SCAN+rVV10's, whose gap is 1.91 eV with the supercell's settings. These values leave out spin–orbit coupling, which narrows the ground state's gap by 0.27 eV. Unless it is said below, a deep level stays put while those edges move, so its depth changes by that edge's shift.", "At the level (0/−1) the hole is localised on a single Te (one with 3 Ca, 1 Li and 2 Sr neighbours), though it is at the point of spreading. Its energy is taken from the orbital that it empties, in the distorted cell with that orbital filled, since r²SCAN would spread it out, and moves with the valence-band top from r²SCAN to HSE06. In our tests holes that spread this far over their neighbours came out 0.2 to 0.3 eV too deep in a cell of the usual size. So this acceptor may really be shallow. It isn't known whether the defect can turn positive, since no starting structure put a second hole into the first one's distortion.", "At a charge of −1, it has 6 Te at 3.18 to 3.31 Å, where Ca had 6 Te at 3.22 Å. At a charge of 0 the defect has the localised hole. 46% of its orbital is on one Te, with 7% on another Te, 4.4 Å away. The first Te's 3 bonds to Ca, of 3.13 to 3.19 Å, lengthen by between 0.05 and 0.22 Å, its bond to Li, of 3.18 Å, lengthens by 0.27 Å, and its 2 bonds to Sr, of 3.25 Å, lengthen by between 0.11 and 0.14 Å.", "At a charge of +1 it or the atoms near it can rearrange, but the best such structure that was found misses being stable by 0.44 eV where it comes nearest: it has 6 Te at 2.82 to 3.40 Å, where Ca had 6 Te at 3.22 Å, and lies 0.6 Å off the site, and 2 Te atoms have moved 0.8 to 0.9 Å towards the defect's site, and two Te have formed a bond of 2.84 Å.", "These energies put the crystal 9 meV per atom above its competing phases of other formulas, which is within the functional's error, so it is taken as level with them, which narrows the chemical potentials' range or fixes them.", "These further numbers aren't settled. The distortion that traps the hole costs 0.47 eV, so that its light would peak at 1.77 eV.", "With the Fermi level less than 1.11 eV below the conduction-band bottom its energy is below zero, so it would form until it had pushed the Fermi level back."]}, "run_times": {"this_property": ["Our DFT code, r²SCAN single point, 2 runs (8 atoms): 9 s (32 k-points) and 18 s (128 k-points) on 4 vCPUs (AMD EPYC).", "Our DFT code, r²SCAN single point with band energies, 2 runs (8 atoms, 32 k-points): 10 s (bands at 15 k-points) and 16 s (bands at 63 k-points) on 4 vCPUs (AMD EPYC).", "Our DFT code, HSE06 single point with band energies (8 atoms, 45 k-points, bands at 1 k-point): 47 s on 16 vCPUs (Intel Xeon).", "Our DFT code, r²SCAN single point with band energies (8 atoms, 105 k-points, bands at 4 k-points): 10 s on 4 vCPUs (Intel Xeon).", "Our DFT code, r²SCAN DFPT Γ-point phonons, permittivity and Born charges with their ground state (8 atoms, 54 k-points, further k-points of its own for the field's response): 1.9 min on 16 vCPUs (Intel Xeon).", "pydefect, finite-size charge corrections, 15 runs: 1 to 3 s each on 4 vCPUs, summing to 31 s.", "Its runs, timed or not, include those on the perfect crystal, and any on an element, but not those behind its hull of competing phases."]}}